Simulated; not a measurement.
{"fragment": "SiClOCH3", "formula": "SiCH3OCl", "face": "TaSi₂(10-12)", "about": "Part of a network of reactions for the thermal atomic layer deposition of TaSi2 on itself. The slab was cut from the crystal at rev-vdW-DF2's lattice (a = 4.800, c = 6.586 Å), and is 7.6 Å thick, with its lowest 52% of atoms held and Si outermost. In rev-vdW-DF2 it had the lowest surface energy of 24 endings of 6 low-index faces that aren't polar, each in its smallest cell, at chemical potentials midway between those of the film's equilibria with its two neighbouring solids. In rev-vdW-DF2's tests of this slab with Cl, CO and an adatom, a finer k-mesh than the energies' moved an energy of adsorption by up to 0.009 eV (0.6%), a wider cell (where the site was the same) by 0.01 eV (0.7%), and more held layers by 0.06 eV (3.8%), where the percentages are of those energies' mean size.", "method": "Plane-wave PAW DFT. rev-vdW-DF2 made the structures and vibrations, from starts that learned potentials proposed, and r²SCAN+rVV10, optB88-vdW and RPBE are single points on those structures. optB88-vdW is close kin to rev-vdW-DF2, so their agreement shows little, and RPBE has no dispersion, so it binds large fragments too weakly. A star marks what is adsorbed. Each fragment is alone in its cell on a clean face, where a film that grows is crowded and rough. Energies are electronic, with no zero-point energy unless they say so. The slab is Ta27Si60, with its lowest 45 atoms held, in a cell of 1.53 nm² by 25 Å, with a dipole correction. Its k-mesh is 2×2 shifted for structures and 3×3 shifted for energies, which are extrapolated from a Gaussian smearing of 0.2 eV. Each energy had a search for lower electronic states. rev-vdW-DF2's also tested for a magnet, and the other methods have spin only where it found one. Free molecules and solids were relaxed in rev-vdW-DF2 too, in cells and meshes of their own, and each method has one cutoff for them and the slab. Atoms count as bonded within 1.22 times the sum of their covalent radii plus 0.1 Å, and hollows of different stacking aren't told apart. Wavenumbers are with the slab held still, so by the reduced mass the stretch of a bond to one of its atoms is too low, by up to about half where that atom is much the lighter.", "search": "The learned potential PET-MAD relaxed 112 starts, which were made by docking it at random sites. It then tried 64 changes to the lowest. Another learned potential relaxed 144 more starts. DFT relaxed 5 of the proposed structures.", "known_errors": ["Against 9 binding energies of H, O and small molecules on Ru, Rh and Ir, derived from measurements, the mean absolute error was 0.33 eV (29% of the mean size) in rev-vdW-DF2, 0.49 (43%) in r²SCAN+rVV10, 0.33 (29%) in optB88-vdW and 0.29 (25%) in RPBE. In rev-vdW-DF2, all of them were too strong. RPBE's error is mostly that of NH₃ and two alkanes, which it binds too weakly or not at all. In rev-vdW-DF2, 7 differences between them of over 0.2 eV (0.61 on average) were 25% off, and 100% had the right sign. So rev-vdW-DF2 missed our pass mark (0.2 eV and 25%, with differences under 50% off and 85% right in sign). Trends between faces are barely tested. No measured case had a halogen, a precursor or a large ligand, or was on Mo or a compound.", "A random 75 early fragments were searched again, about three times as hard and from another seed. In rev-vdW-DF2 that found a state over 0.1 eV lower (3% of a mean formation energy) in 6 of them, by at most 0.8 eV. The larger ones among them had had about 50 to 65 starts on PET-MAD, where later ones have 112."], "first_starts_that_became_something_else_on_PET-MAD": {"SiOCH3* + Cl*": 10, "CH3O* + Cl* + Si*": 2}, "formation_energy_eV": {"reaction": "CH4(g) + H2O(g) + SiH4(g) + HCl(g) → SiClOCH3* + 4 H2(g)", "rev-vdW-DF2": -1.32, "r²SCAN+rVV10": -1.26, "optB88-vdW": -1.3, "RPBE": 0.01, "range": "1.33 eV, 137% of their mean size (0.06 eV without RPBE)", "signs": "too near zero to tell"}, "in_rev-vdW-DF2": {"bonded": "O to 1 Si; Si to 2 Si and 2 Ta", "bonds_to_the_slab_Å": {"O5–Si(s)": [1.83], "Si6–Ta(s)": [2.52, 2.79], "Si6–Si(s)": [2.74, 2.75]}, "own_bonds_Å": {"C1–H2": 1.1, "C1–H3": 1.09, "C1–H4": 1.1, "C1–O5": 1.46, "O5–Si6": 1.88, "Si6–Cl7": 2.1}, "bader_charge_e": -0.69, "bader_charges_e": {"C1": 0.41, "H2": 0.03, "H3": 0.06, "H4": 0.04, "O5": -1.42, "Si6": 0.92, "Cl7": -0.74}, "work_function_eV": {"clean": 4.94, "with_it": 4.69}, "d_band_centre_of_the_bonded_atoms_when_clean_eV": 0.59, "largest_move_of_a_slab_atom_Å": 0.11, "poses_and_their_eV_above_it_on_the_structures_mesh": [["O to 1 Si; Si to 2 Si and 2 Ta", 0.0], ["O to 1 Ta; Si to 2 Si and 2 Ta", 0.02], ["O to 1 Ta; Si to 1 Si and 2 Ta", 0.04], ["O to 1 Ta; Si to 2 Si and 1 Ta", 0.18], ["Si to 1 Si and 1 Ta", 0.2]], "structure_Å": "C1 0.00 0.00 2.23; H2 -0.97 0.52 2.17; H3 0.11 -0.50 3.20; H4 0.82 0.71 2.06; O5 0.07 -1.03 1.20; Si6 -1.22 -2.25 0.60; Cl7 -2.14 -2.48 2.48; Si(s) 0.93 -0.87 -0.41; Ta(s) -2.99 -2.19 -1.55; Ta(s) 0.05 -3.42 -1.23; Si(s) -2.37 -4.55 -0.35"}, "run_times": ["a search for a fragment's poses with the learned potential PET-MAD (94 atoms): 503 s on 16 vCPUs (AMD EPYC).", "relaxations with a learned potential, and not DFT (94 atoms): 23 s on one shared H100.", "rev-vdW-DF2 relaxation of a slab, 6 runs (87 to 94 atoms): 36 to 583 s each on 16 vCPUs (AMD EPYC, Intel Xeon).", "rev-vdW-DF2 single point on a slab, with a search for lower electronic states, 4 runs (87 to 94 atoms): 24 to 713 s each on 16 vCPUs (AMD EPYC, Intel Xeon).", "r²SCAN+rVV10 single point on a slab, with a search for lower electronic states, 2 runs (87 to 94 atoms): 135 to 271 s each on 16 vCPUs (AMD EPYC).", "optB88-vdW single point on a slab, with a search for lower electronic states, 2 runs (87 to 94 atoms): 43 to 162 s each on 16 vCPUs (AMD EPYC, Intel Xeon).", "RPBE single point on a slab, with a search for lower electronic states, 2 runs (87 to 94 atoms): 48 to 56 s each on 16 vCPUs (AMD EPYC).", "rev-vdW-DF2 force constants of an adsorbate by finite differences in the DFT code, 2 runs (94 atoms): 341 to 950 s each on 16 vCPUs (AMD EPYC, Intel Xeon)."]}